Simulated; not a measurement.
{"formula": "PdAuS2", "space_group": "R-3m", "property": "electric field gradients and quadrupole couplings", "method": {"name": "r²SCAN", "program": "dft", "known_error": "These runs use the DFT code's usual PAW data, as the ground state did."}, "notes": ["The gradients are for atoms at rest. Vzz is the tensor's principal value of largest size. A coupling is the size of eQVzz/h, for the isotope's tabulated quadrupole moment Q (Stone, IAEA, INDC(NDS)-0833, 2021).", "Spin–orbit coupling is left out, which can move the gradients at and beside Au. In our tests it moved some heavy elements' by next to nothing, and Bi's in Bi₂Se₃ by over half.", "The gradients are those of the magnetic state, whose order, uneven filling of the orbitals or slight distortion can give a site a gradient or an asymmetry that the structure's symmetry forbids. Where it makes a site's atoms differ, the largest is given. An NQR line leaves out the hyperfine field of that order, which would split it."], "caution": "Some of these results are doubtful; see the notes after them.", "values": {"sites": {"Pd": {"Vzz_1e21_V_per_m2": null}, "Au": {"Vzz_1e21_V_per_m2": -44.4, "asymmetry": 0.0, "Vzz_axis": "along c (towards a neighbouring S)", "isotope": "197Au", "quadrupole_coupling_size_MHz": 587, "highest_NQR_line_MHz": 294}, "S": {"Vzz_1e21_V_per_m2": 1.38, "asymmetry": 0.0, "isotope": "33S", "quadrupole_coupling_size_MHz": 2.32, "highest_NQR_line_MHz": 1.16}}}, "structure": {"cell": {"a": 3.63, "c": 21.135}, "sites": [["Pd", "3a", 0, 0, 0], ["Au", "3b", 0, 0, 0.5], ["S", "6c", 0, 0, 0.392]], "relaxed_in": "r²SCAN", "starting_structure": "a calculated one from the Alexandria database"}, "ground_state": {"method": "r²SCAN", "program": "dft", "energy_above_hull_meV_per_atom": 93, "magnetic_order": "antiferromagnetic", "kind_of_order_is_decided_in_this_method": false}, "notes_on_the_results": {"notes": ["In 10²¹ V/m², Vzz comes out as +2.63 (asymmetry 0.00) at Pd. That isn't given as a value, since it's what is left of large parts that cancel, on which our codes have disagreed.", "By Löwdin's projections in the DFT code, Au's d orbitals hold 9.63 electrons, and dxy + dx²−y² − (dxz + dyz)/2 − dz² is +0.28, with z along the axis of Vzz. These counts move charge from anions to cations, so they compare only between sites with like neighbours, and to about 0.03 electron. A positive imbalance makes Vzz more positive, but uneven p orbitals, which aren't counted, often outweigh it.", "The gradient at Au is less sure than the known error says. Those of linear gold(I) were 11 to 38% too small, and those of square-planar gold(III) up to 1.9 mm/s off, most of all where the measured one is near zero.", "At S, a coarser mesh of k-points may change the gradient by up to a quarter, or by 0.04 × 10²¹ V/m² where it is small.", "The remaining notes are on the crystal's structure and ground state.", "The magnetic order is undecided, since the lowest states are too close to rank with confidence. Only some starts reach its moments, and DFT often gives such a metal moments that the real one lacks, so this one's may not be real."]}, "run_times": {"this_property": ["r²SCAN single point with electric field gradients (8 atoms, 2,738 k-points, spin-polarised): 55 s on 16 vCPUs (Intel Xeon).", "r²SCAN single point with electric field gradients on a coarser k-mesh as a check (8 atoms, 1,568 k-points, spin-polarised): 2.5 min on 4 vCPUs (Intel Xeon).", "r²SCAN single point (8 atoms, 1,568 k-points, spin-polarised): 48 s on 16 vCPUs (Intel Xeon).", "Together these used 37 vCPU-minutes."]}}